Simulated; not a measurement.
{"formula": "Mo2O5", "space_group": "Pmmn", "property": "refractive index and optical absorption", "method": {"name": "r²SCAN+U+rVV10 by independent particles, moved to HSE06's gap, without excitons, local fields, phonons or spin–orbit coupling", "program": "dft", "known_error": "We have no test on magnets, and in our tests on 54 other crystals with direct gaps over 1.2 eV, it missed the refractive index measured below the gap by 3% on average."}, "notes": ["In a magnet one shift for all transitions is crude, and those within an ion's own shell, which colour many such crystals, are missing.", "The onsets share the error of HSE06's gap. In our one test on a magnet of a 4d or 5d metal HSE06's gap was about 2 eV wider than the measured one, and in 44 magnetic insulators of 3d metals it missed by 0.7 eV on average.", "Coordinates of k are in the reciprocal axes of the conventional cell.", "The remaining notes are on the crystal's structure and ground state.", "r²SCAN+U+rVV10 can choose the wrong magnetic order, or give one to a crystal that really has none.", "A U can give moments to a compound with one d electron that really has none, as it does the metal SrVO₃, and VO₂, whose ions really pair."], "caution": "Some of these results are doubtful; see the notes after them.", "structure": {"origin_choice": 2, "cell": {"a": 3.867, "b": 12.201, "c": 4.031}, "sites": [["Mo", "4e", 0.25, 0.0984, 0.1066], ["O", "2a", 0.25, 0.25, 1.018], ["O", "4e", 0.25, 0.0972, 0.5287], ["O", "4e", 0.25, 0.5677, 0.9937]], "relaxed_in": "r²SCAN+U+rVV10 (U = 2.7 eV on Mo)", "starting_structure": "a calculated one from the Materials Project"}, "values": {"refractive_index_at_long_wavelengths": 2.45, "electronic_permittivity": 6.0, "refractive_index_at_589_nm": 2.75, "refractive_index_at_589_nm_by_polarisation": {"along a": 2.78, "along b": 2.97, "along c": 2.52}, "birefringence_at_long_wavelengths": 0.179, "birefringence_at_589_nm": 0.449, "abbe_number": null, "onset_of_direct_absorption_at_1_per_μm_eV": 1.86, "onset_above_band_gap_eV": 0.29, "onset_of_direct_absorption_at_10_per_μm_eV": 2.53, "direct_absorption_at_589_nm_per_μm": 6.8, "efficiency_of_an_ideal_solar_cell_0.5_μm_thick_by_direct_absorption_percent": 21.1}, "ground_state": {"method": "r²SCAN+U+rVV10", "program": "dft", "energy_above_hull_meV_per_atom": 63, "magnetic_order": "antiferromagnetic"}, "notes_on_the_results": {"notes": ["Every transition is moved up by 0.33 eV, which makes the least direct gap 1.78 eV, as in HSE06. The band gap in HSE06 is 1.58 eV, and without phonons nothing is absorbed between the two.", "The transition across r²SCAN+U+rVV10's least direct gap, at a point near k = (0.22, 0.49, 0), is forbidden or nearly so: its Kane energy 2|p|²/m is under 0.01 eV. The first transition at that point whose mean Kane energy is 1 eV or more lies 2.63 eV higher.", "Some polarisation reaches 1 per μm at 1.85 eV, and at 2.14 eV all of them do, a spread of 0.29 eV. By axis, it is first reached at 1.85 eV along a, 1.91 eV along b and 2.14 eV along c.", "Up to 9 eV, the mean ε₂, smoothed by 0.1 eV, has peaks of 4.5 at 3.2 eV and 8.0 at 5.7 eV.", "Light of 589 nm lies above the direct gap, so the index there is the real part of a complex one, which we haven't tested and which can change fast with the wavelength. The mean index rises by 0.0058 from 656 to 486 nm, for an Abbe number of 302.0, which doesn't count, since the crystal absorbs at or near those wavelengths.", "Sunlight (AM1.5G) offers 26.3 mA/cm² above the band gap of 1.58 eV, of which a film 500 nm thick on a mirror, with no reflection at its front, absorbs 18.1 by direct transitions. With only the radiative loss of a perfect absorber with that gap, a film's efficiency would be 21.1%.", "HSE06 can hold up moments and open a false gap in a compound of a 4d or 5d metal that is really a metal, as many ruthenates and molybdates are.", "The remaining notes are on the crystal's structure and ground state.", "The crystal's strongest bonds, judged by their lengths, formed layers before its relaxation, and now form a three-dimensional network.", "A U works against bonds between atoms of Mo or W, and favours moments in their place. In this crystal, atoms of Mo or W have moments, and their polyhedra share edges or faces. Not all such neighbours really bond. But if these do, their moments, their couplings and the gap may be false, and a form with shorter bonds may be more stable. An oxide may also seem much more stable than it is: of 36 with such moments, the U lowered the energy above the hull in 28, and by over 100 meV per atom in 11.", "The gap in r²SCAN+U+rVV10 may be too narrow, but a U on Mo or W can also open a gap in a crystal that is really a metal."]}, "run_times": {"this_property": ["HSE06 single point with band energies, 2 runs (14 atoms, 36 k-points, bands at 6 k-points, spin-polarised): 32 to 35 s each on 16 vCPUs (AMD EPYC).", "PBEsol+U single point, 2 runs (14 atoms, 12 k-points, spin-polarised): 4 to 7 s each on 4 vCPUs (AMD EPYC).", "PBEsol+U search for the lowest filling of the orbitals (14 atoms, 12 k-points, spin-polarised, light settings): 12 s on 4 vCPUs (AMD EPYC).", "r²SCAN+U+rVV10 single point with independent-particle optics (14 atoms, 196 k-points, 98-point k-mesh for the optics, 120 bands, k·p interpolation between the k-points, spin-polarised): 47 s on 16 vCPUs (AMD EPYC).", "r²SCAN+U+rVV10 single point with independent-particle optics (14 atoms, 196 k-points, 1 k-point for the optics, 39 empty bands, spin-polarised): 30 s on 16 vCPUs (AMD EPYC).", "Together these used 40 vCPU-minutes."]}}